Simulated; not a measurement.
{"formula": "Cs4HClF2", "space_group": "P2/m", "property": "orbital make-up of the electronic states", "method": {"name": "r²SCAN+rVV10, with Löwdin's projections of the states", "program": "our DFT code", "known_error": "In our tests on 61 crystals, our DFT code and VASP agreed within 0.05 eV on a centre and 1 point on a share nine times in ten, but another choice of orbitals often changes a share by 10 to 60% of itself, and typically moves a centre by 0.1 eV, or by 0.3 for an early metal's d and 0.7 for a metal's p."}, "notes": ["Our DFT code projects the states on free atoms' orbitals, made orthogonal by Löwdin's method, and our own script averages over energy, so counts and shares are approximate.", "A shell's centre is the mean energy of the middle 80% of its filled states, over all its element's atoms, and its marks are the means around their 10% and 90% points. Its count includes its share of the bonds, so a formally empty shell has one too.", "What a shell has below the lowest energy that is counted, as in the 2s bands of N, O and F, is left out, so its count can be short.", "Energies are from the valence-band top, and states are counted down to −12 eV, or −17 for Cs 5p. A shell may have gaps between its marks, so its centre is a mean and needn't be a level. Weight in a distant band can pull a mark far out, and the centre too.", "The shares of the highest filled and the lowest empty state are means over any states that are degenerate with them. Those within 0.3 eV can differ, since a flatter band nearby can outweigh that state.", "The empty d shell of Cs isn't projected on, so the other atoms' shares take in part of that weight.", "These states are calculated without spin–orbit coupling, which would split Cs 5p.", "The remaining notes are on the crystal's structure and ground state.", "The gap in r²SCAN+rVV10 is typically 20 to 30% too narrow, by our tests."], "caution": "Some of these results are doubtful; see the notes after them.", "values": {"filled_shells": {"Cs 5p": {"electrons_per_atom": 5.9, "centre_eV": -8.09, "lower_mark_eV": -8.6, "upper_mark_eV": -7.7}, "H 1s": {"electrons_per_atom": 1.6, "centre_eV": -0.11, "lower_mark_eV": -0.3, "upper_mark_eV": 0.0}, "Cl 3p": {"electrons_per_atom": 5.8, "centre_eV": -2.63, "lower_mark_eV": -3.4, "upper_mark_eV": -2.5}, "F 2p": {"electrons_per_atom": 5.9, "centre_eV": -3.13, "lower_mark_eV": -3.6, "upper_mark_eV": -2.9}}, "shares_within_0.3_eV_of_the_valence_band_top_percent": {"H 1s": 78, "F 2p": 1, "the rest": 20}, "shares_within_0.3_eV_of_the_conduction_band_bottom_percent": {"the rest": 99}, "shares_of_the_highest_filled_state_percent": {"H 1s": 86, "F 2p": 1, "the rest": 13}, "shares_of_the_lowest_empty_state_percent": {"the rest": 100}}, "structure": {"cell": {"a": 7.669, "b": 4.409, "c": 7.815, "beta": 109.01}, "sites": [["Cs", "2m", 0.2284, 0, 0.7147], ["Cs", "2n", 0.2487, 0.5, 0.2766], ["H", "1a", 0, 0, 0], ["Cl", "1e", 0.5, 0.5, 0], ["F", "1f", 0, 0.5, 0.5], ["F", "1g", 0.5, 0, 0.5]], "relaxed_in": "r²SCAN+rVV10", "starting_structure": "a calculated one from the Alexandria database"}, "ground_state": {"method": "r²SCAN+rVV10", "program": "our DFT code", "energy_above_hull_meV_per_atom": 37, "magnetic_order": "none"}, "notes_on_the_results": {"notes": ["The highest energy at which Cs 5p holds most of the states is −7.70 eV, and the next band begins 4.15 eV above that.", "The rest of the states lies in shells that aren't named, such as most elements' outer s, or in no orbital, as between the atoms. At the conduction-band bottom it is so large that the named shells are a poor description. Most metals' empty p shells aren't projected on, so their neighbours' counts and shares take in part of that weight."]}, "run_times": {"this_property": ["Our DFT code, r²SCAN+rVV10 single point with density of states (8 atoms, 96 k-points, 832-point k-mesh for the density of states): 24 s on 16 vCPUs (Intel Xeon)."]}}